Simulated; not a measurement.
{"formula": "Mg3NpZr2N6", "space_group": "C2/m", "property": "magnetic ground state among collinear orders", "method": {"name": "r²SCAN", "program": "dft", "known_error": "On compounds of Ce, Yb and the actinides in our tests, it told rightly whether a magnet has a net moment or is an antiferromagnet in 29 of 41, and gave moments to 30 of 43 that have no magnetic order."}, "notes": ["The moments are spins alone, and a site's is that within a sphere whose radius is about 0.4 of its atom's shortest bond.", "A label such as N3 counts that element's sites, in the structure's order.", "The values with spin–orbit coupling rest on a further run, with no atom moved and the spins started along c. All the others leave it out. A small change in an actinide's spin doesn't show that the coupling matters little.", "A partly filled 5f shell has several states in r²SCAN, and a calculation can end in one that is up to 0.1 eV per atom above the lowest, with another gap and another ranking of the magnetic orders.", "The moments on neptunium are the spins alone, without the orbital moment, which opposes the spin and is usually as large or larger. The real moments on neptunium, and their order, may be quite different, or they may vanish.", "The fillings of the 5f orbitals in these states weren't compared, so some of the difference between them may not be a coupling of the spins.", "r²SCAN puts the filled 5f levels of neptunium too high and the empty ones too low, so the real gap may be much wider than r²SCAN's.", "The ground state's two gaps alone don't show whether spin–orbit coupling has inverted the bands.", "With spin–orbit coupling a gap in r²SCAN is usually too narrow, unless the bands are inverted, so it needn't be nearer the real one than the gap without."], "caution": "Some of these results are doubtful; see the notes after them.", "structure": {"cell": {"a": 14.108, "b": 3.264, "c": 6.403, "beta": 101.03}, "sites": [["Mg", "2a", 0, 0, 0], ["Mg", "4i", 0.3284, 0, 0.6653], ["Np", "2c", 0, 0, 0.5], ["Zr", "4i", 0.3313, 0, 0.1596], ["N", "4i", 0.1673, 0, 0.5965], ["N", "4i", 0.1712, 0, 0.08], ["N", "4i", 0.4934, 0, 0.2429]], "relaxed_in": "r²SCAN", "starting_structure": "a calculated one from the Alexandria database"}, "values": {"magnetic_order": "antiferromagnetic", "kind_of_order_is_decided_in_this_method": true, "net_moment_μB_per_formula_unit": 0.0, "site_moments_μB": {"Np": [2.52, -2.52], "N3": [0.06, -0.06]}, "with_spin_orbit": {"sizes_of_spin_moments_μB": {"Np": 2.36}}, "without_it_on_the_same_k_points": {"sizes_of_spin_moments_μB": {"Np": 2.52}}, "list_of_orders": [{"order": "the ground state's order (spins opposed in none of the Np–Np pairs at 3.27 Å, none at 6.42 Å and half at 7.20 Å)", "energy_meV_per_magnetic_atom": -23}, {"order": "spins opposed in half of the Np–Np pairs at 3.27 Å, none at 6.42 Å and 5/8 at 7.20 Å", "energy_meV_per_magnetic_atom": -13.4}, {"order": "spins opposed in half of the Np–Np pairs at 3.27 Å, all at 6.42 Å and 5/8 at 7.20 Å", "energy_meV_per_magnetic_atom": -13.3}, {"order": "spins opposed in all of the Np–Np pairs at 3.27 Å, all at 6.42 Å and 1/4 at 7.20 Å", "energy_meV_per_magnetic_atom": -8.0}, {"order": "parallel spins", "energy_meV_per_magnetic_atom": 0}]}, "ground_state": {"method": "r²SCAN", "program": "dft", "energy_above_hull_meV_per_atom": 48}, "notes_on_the_results": {"notes": ["By their coarse meshes of k-points, the list's energies can be several meV off.", "Spins are parallel out to 7.19 Å, and opposed in all of the Np–Np pairs at 7.24 Å and in all at 8.59 Å. The spins form alternating (100) layers, 6.9 Å apart.", "This is the lowest state found from nine collinear starts. The list's distances and energies, per Np, are from rougher runs with fewer k-points, on the structure relaxed from parallel spins. With the two compared states relaxed and with the full k-points, this state lies 58 meV per Np below parallel spins. The list leaves out further states, from −6.7 up. In the list, the states at −23 and 0 are metals."]}}